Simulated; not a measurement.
{"formula": "Co2Ni6Cu3", "space_group": "R-3m", "property": "electric field gradients and quadrupole couplings", "method": {"name": "r²SCAN", "program": "our DFT code", "known_error": "In our tests on 74 crystals, none a known magnet or with a U, 83 quadrupole couplings lay typically 10% from the measured ones, but small ones can be far off, and in four salts with nearly degenerate d orbitals Fe's Mössbauer splittings were mostly 1.6 to 3 times too large."}, "notes": ["The gradients are for atoms at rest. Vzz is the tensor's principal value of largest size. A coupling is the size of eQVzz/h, for the isotope's tabulated quadrupole moment Q (Stone, IAEA, INDC(NDS)-0833, 2021). A site's number counts its element's sites in the structure's order.", "The gradients are those of the magnetic state, whose order, uneven filling of the orbitals or slight distortion can give a site a gradient or an asymmetry that the structure's symmetry forbids. Where it makes a site's atoms differ, the largest is given. An NQR line leaves out the hyperfine field of that order, which would split it.", "The remaining notes are on the crystal's structure and ground state.", "r²SCAN puts the magnetic metals Cr, Fe and Co too low in energy beside many of their compounds, so one that has been made can seem unstable, most of all where that element is among its competing phases.", "r²SCAN can give a metal moments that are too large, or that the real one lacks, and can choose the wrong order."], "caution": "Some of these results are doubtful; see the notes after them.", "values": {"sites": {"Co": {"Vzz_1e21_V_per_m2": 2.85, "asymmetry": 0.0, "isotope": "59Co", "quadrupole_coupling_size_MHz": 29.0, "highest_NQR_line_MHz": 6.21}, "Ni1": {"Vzz_1e21_V_per_m2": null}, "Ni2": {"Vzz_1e21_V_per_m2": 0.53, "asymmetry": 0.0, "isotope": "61Ni", "quadrupole_coupling_size_MHz": 2.07, "highest_NQR_line_MHz": 1.04}, "Ni3": {"Vzz_1e21_V_per_m2": -3.79, "asymmetry": 0.0, "isotope": "61Ni", "quadrupole_coupling_size_MHz": 14.8, "highest_NQR_line_MHz": 7.42}, "Cu1": {"Vzz_1e21_V_per_m2": -0.45, "asymmetry": 0.0, "Vzz_axis": "along c", "isotope": "63Cu", "quadrupole_coupling_size_MHz": 2.38, "highest_NQR_line_MHz": 1.19}, "Cu2": {"Vzz_1e21_V_per_m2": -0.29, "asymmetry": 0.0, "Vzz_axis": "along c", "isotope": "63Cu", "quadrupole_coupling_size_MHz": 1.54, "highest_NQR_line_MHz": 0.772}}}, "structure": {"cell": {"a": 2.469, "c": 67.196}, "sites": [["Co", "6c", 0, 0, 0.4549], ["Ni", "6c", 0, 0, 0.0918], ["Ni", "6c", 0, 0, 0.1818], ["Ni", "6c", 0, 0, 0.3638], ["Cu", "3a", 0, 0, 0], ["Cu", "6c", 0, 0, 0.2724]], "relaxed_in": "r²SCAN", "starting_structure": "a calculated one from the Alexandria database"}, "ground_state": {"method": "r²SCAN", "program": "our DFT code", "energy_above_hull_meV_per_atom": 34, "magnetic_order": "ferromagnetic", "kind_of_order_is_decided_in_this_method": false}, "notes_on_the_results": {"notes": ["In 10²¹ V/m², Vzz comes out as +0.11 (asymmetry 0.00) at Ni1. That isn't given as a value, since it changes much with the k-points.", "At Cu1, a coarser mesh of k-points changes the gradient by 17%.", "By Löwdin's projections, Cu1's d orbitals hold 9.77 electrons, and dxy + dx²−y² − (dxz + dyz)/2 − dz² is +0.02, with z along the axis of Vzz; Cu2's d orbitals hold 9.77 electrons, and dxy + dx²−y² − (dxz + dyz)/2 − dz² is +0.01, with z along the axis of Vzz. These counts move charge from anions to cations, so they compare only between sites with like neighbours, and to about 0.03 electron. A positive imbalance makes Vzz more positive, but uneven p orbitals, which aren't counted, often outweigh it.", "The gradient at Ni2 and Ni3 is less sure than the known error says. In our repeats of gradients over 0.3 × 10²¹ V/m² that passed our other checks, our DFT code's and VASP's sizes differed by over a quarter at 17 of 48 sites of Ni and 12 of 44 of Ir, against 4% of all others.", "At Co, Ni2 and Ni3, a coarser mesh of k-points may change the gradient by up to a quarter, or by 0.04 × 10²¹ V/m² where it is small.", "The remaining notes are on the crystal's structure and ground state.", "The magnetic order is undecided, since the lowest states are too close to rank with confidence."]}, "run_times": {"this_property": ["Our DFT code, r²SCAN single point with electric field gradients, 2 runs (11 atoms, spin-polarised): 59 s (800 k-points) and 1.8 min (1,681 k-points) on 16 vCPUs (AMD EPYC).", "Our DFT code, r²SCAN single point (11 atoms, 800 k-points, spin-polarised): 54 s on 16 vCPUs (AMD EPYC).", "Together these used 58 vCPU-minutes."]}}